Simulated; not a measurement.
{"formula": "Mn2FeCo", "space_group": "F-43m", "property": "magnetic ground state among collinear orders", "method": {"name": "r²SCAN", "program": "dft", "known_error": "On metals of V to Ni other than oxides and halides in our tests, it told rightly whether a magnet has a net moment or is an antiferromagnet in 82 of 96, made strong magnets' net moments 14% too large on average, and gave moments to 13 of 22 that have no magnetic order. Its competing phases and elements may have used one too. Put on one zero, their energies agreed within 0.13 meV per atom in nine of ten, but about one magnetic run in fifty ended in another state."}, "notes": ["The moments are spins alone, and a site's is that within a sphere whose radius is about 0.4 of its atom's shortest bond.", "A label such as Mn1 counts that element's sites, in the structure's order.", "Moments that are too large can reverse the polarisation's sign, as they do in iron.", "r²SCAN puts the magnetic metals Cr, Fe and Co too low in energy beside many of their compounds, so one that has been made can seem unstable, most of all where that element is among its competing phases.", "In our tests r²SCAN made most magnetic metals' net moments too large, a few by over half. A weak moment can be several times too large, and even a large one may not be real.", "r²SCAN's large moments on Mn made several metals' volumes over 5% too large in our tests."], "caution": "Some of these results are doubtful; see the notes after them.", "values": {"magnetic_order": "ferrimagnetic", "kind_of_order_is_decided_in_this_method": false, "net_moment_μB_per_formula_unit": 4.31, "magnetisation_T": 1.0, "site_moments_μB": {"Mn1": 3.41, "Mn2": -3.6, "Fe": 2.92, "Co": 1.84}, "spin_polarisation_at_fermi_level_percent": -26, "list_of_orders": [{"order": "the ground state's order (spins opposed in all of the Mn1–Mn2 pairs at 2.57 Å and none of the Co–Mn1 pairs at 2.57 Å)", "energy_meV_per_magnetic_atom": -24}, {"order": "parallel spins", "energy_meV_per_magnetic_atom": 0}, {"order": "spins opposed in 3/4 of the Mn1–Mn2 pairs at 2.57 Å and 1/4 of the Co–Mn1 pairs at 2.57 Å", "energy_meV_per_magnetic_atom": 21}, {"order": "Fe and Co opposed to Mn (spins opposed in none of the Mn1–Mn2 pairs at 2.57 Å and all of the Co–Mn1 pairs at 2.57 Å)", "energy_meV_per_magnetic_atom": 147}, {"order": "Fe opposed to Mn (1.2 μB on Co)", "energy_meV_per_magnetic_atom": 269}]}, "structure": {"cell": {"a": 5.866}, "sites": [["Mn", "4a", 0, 0, 0], ["Mn", "4c", 0.25, 0.25, 0.25], ["Fe", "4b", 0.5, 0.5, 0.5], ["Co", "4d", 0.75, 0.75, 0.75]], "relaxed_in": "r²SCAN", "starting_structure": "a calculated one from the Alexandria database"}, "ground_state": {"method": "r²SCAN", "program": "dft", "energy_above_hull_meV_per_atom": 207}, "notes_on_the_results": {"notes": ["By their coarse meshes of k-points, the list's energies can be several meV off.", "The polarisation is averaged over about 0.1 eV, and is negative since it favours the minority spin.", "The crystal's relaxation moved far from the starting structure.", "The crystal's relaxation began in space group I-4m2 with 4 atoms in the primitive cell, and ended within 0.03 Å of the higher symmetry of space group F-43m.", "The magnetic order is undecided, since the lowest states are too close to rank with confidence. One of them has opposed spins and no net moment, and the values are for another. Spins are opposed in all of the Fe–Mn2 pairs at 2.54 Å and in all of the Mn1–Mn2 pairs at 2.54 Å.", "This is the lowest state found from 26 collinear starts. The list's distances and energies, per Mn or Fe or Co atom, are from rougher runs with fewer k-points, on the structure relaxed from parallel spins. With the two compared states relaxed and with the full k-points, this state lies 28 meV per Mn or Fe or Co atom below parallel spins. The list leaves out further states, from +58 up."]}}